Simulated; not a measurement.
{"formula": "PdSe2", "space_group": "Pbca", "property": "plasma frequency and Fermi velocity", "method": {"name": "r²SCAN+rVV10", "program": "The DFT code and BoltzTraP2 26.3.1", "known_error": "In our tests on 28 metals, its plasma frequencies missed the measured ones by 13% in the median and were mostly too high, most of all in the magnets Fe and FeSn, at 1.7 and 2.6 times the measured."}, "notes": ["BoltzTraP2 interpolated the bands from 945 irreducible k-points. The sums over the Fermi surface are at 300 K, without spin–orbit coupling. The plasma frequency is Drude's, unscreened. All electrons are taken to have one mean free path λ, which isn't calculated. Correlations that make electrons heavier are left out.", "The remaining notes are on the crystal's structure and ground state.", "A real form can lie above another if it is made at high pressure or temperature. DFT can also misrank two forms, as r²SCAN puts rutile above anatase, and hcp Co above bcc."], "caution": "Some of these results are doubtful; see the notes after them.", "structure": {"cell": {"a": 5.772, "b": 5.898, "c": 7.707}, "sites": [["Pd", "4a", 0, 0, 0], ["Se", "8c", 0.1116, 0.1186, 0.4063]], "relaxed_in": "r²SCAN+rVV10", "starting_structure": "a measured one from the Crystallography Open Database"}, "values": {"plasma_frequency_eV": 0.42, "rms_fermi_velocity_1e5_m_per_s": 2.03, "resistivity_times_mean_free_path_1e-16_ohm_m2": 602, "lowest_plasma_frequency_eV": 0.36, "highest_plasma_frequency_eV": 0.47, "resistivity_times_mean_free_path_along_best_axis_1e-16_ohm_m2": 465, "resistivity_times_mean_free_path_along_worst_axis_1e-16_ohm_m2": 852}, "measured": ["The measured band gap is about 0.5 eV, an indirect gap, at an unstated temperature, by optical absorption, on exfoliated flakes, taken here to be of the form with space group Pbca (Zhang et al., Applied Physics Letters, 2019).", "A measured gap includes the effects of vibrations and of spin–orbit coupling, which usually narrow it, and an optical one is lower again by the exciton's binding. Where the gap is indirect, a value that isn't said to be direct or indirect may be the lowest direct gap."], "ground_state": {"method": "r²SCAN+rVV10", "program": "dft", "energy_above_hull_meV_per_atom": 9, "magnetic_order": "none"}, "notes_on_the_results": {"notes": ["A gap has been measured in this crystal, though the bands that are used here have none. So it may really be no metal, and the results hold only for the calculated state.", "The plasma frequency is 0.47 eV along c, 0.43 along b and 0.36 along a, with a root mean square of 0.42.", "The resistivity times λ is 465 × 10⁻¹⁶ Ω m² along c, 604 along b and 852 along a, with a harmonic mean of 602.", "In this method it has few carriers, whose number rests on a slight overlap of the bands, so these figures are only rough.", "The remaining notes are on the crystal's structure and ground state.", "The crystal lies 9 meV per atom above another structure of this formula, one built by analogy with a form of PtSe₂, in space group P-3m1.", "The ground state's bands, in r²SCAN+rVV10, touch or overlap only slightly, and that functional can close a real gap."]}, "run_times": {"this_property": ["r²SCAN+rVV10 single point with band energies, 7 runs (12 atoms, 200 k-points): from 9 s (bands at 60 k-points) to 59 s (bands at 945 k-points) on 16 vCPUs, summing to 3.5 min.", "BoltzTraP2, band interpolation and Boltzmann transport, 4 runs (12 atoms, 5 bands): from 2 s (60 irreducible k-points) to 5 s (945 irreducible k-points) on 4 vCPUs (Intel Xeon), summing to 12 s.", "Together these used 56 vCPU-minutes."]}}